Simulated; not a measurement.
{"formula": "LaCu4As3", "space_group": "P4/mmm", "property": "electric field gradients and quadrupole couplings", "method": {"name": "r²SCAN", "program": "dft", "known_error": "In our tests on 74 crystals, 83 quadrupole couplings of various elements lay typically 10% from the measured ones, and within 25% four times in five, though small ones can be far off."}, "notes": ["The gradients are for atoms at rest. Vzz is the tensor's principal value of largest size. A coupling is the size of eQVzz/h, for the isotope's tabulated quadrupole moment Q (Stone, IAEA, INDC(NDS)-0833, 2021). A site's number counts its element's sites in the structure's order."], "caution": "Some of these results are doubtful; see the notes after them.", "structure": {"cell": {"a": 4.004, "c": 8.695}, "sites": [["La", "1a", 0, 0, 0], ["Cu", "4i", 0, 0.5, 0.3353], ["As", "1b", 0, 0, 0.5], ["As", "2h", 0.5, 0.5, 0.1768]], "relaxed_in": "r²SCAN", "starting_structure": "a calculated one from the Alexandria database"}, "values": {"sites": {"La": {"Vzz_1e21_V_per_m2": 4.0, "asymmetry": 0.0, "isotope": "139La", "quadrupole_coupling_size_MHz": 19.9, "highest_NQR_line_MHz": 4.27}, "Cu": {"Vzz_1e21_V_per_m2": -1.45, "asymmetry": 0.41, "Vzz_axis": "at right angles to c", "isotope": "63Cu", "quadrupole_coupling_size_MHz": 7.69, "highest_NQR_line_MHz": 3.95}, "As1": {"Vzz_1e21_V_per_m2": 2.13, "asymmetry": 0.0, "isotope": "75As", "quadrupole_coupling_size_MHz": 16.0, "highest_NQR_line_MHz": 8.01}, "As2": {"Vzz_1e21_V_per_m2": 7.15, "asymmetry": 0.0, "isotope": "75As", "quadrupole_coupling_size_MHz": 53.7, "highest_NQR_line_MHz": 26.9}}}, "ground_state": {"method": "r²SCAN", "program": "dft", "energy_above_hull_meV_per_atom": 42, "magnetic_order": "none"}, "notes_on_the_results": {"notes": ["By Löwdin's projections, Cu's d orbitals hold 9.73 electrons, and dxy + dx²−y² − (dxz + dyz)/2 − dz² is 0.00, with z along the axis of Vzz. These counts move charge from anions to cations, so they compare only between sites with like neighbours, and to about 0.03 electron. A positive imbalance makes Vzz more positive, but uneven p orbitals, which aren't counted, often outweigh it.", "At La, As1 and As2, a coarser mesh of k-points may change the gradient by up to a quarter, or by 0.04 × 10²¹ V/m² where it is small."]}, "run_times": {"this_property": ["r²SCAN single point with electric field gradients (8 atoms, 2,800 k-points): 15 s on 16 vCPUs (AMD EPYC).", "r²SCAN single point with electric field gradients (8 atoms, 1,280 k-points): 26 s on 4 vCPUs (AMD EPYC).", "r²SCAN single point (8 atoms, 648 k-points): 26 s on 4 vCPUs (AMD EPYC).", "Together these used 7.5 vCPU-minutes."]}}